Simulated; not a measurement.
{"formula": "GaVSe3", "space_group": "P2_1/m", "property": "effective masses", "method": {"name": "r²SCAN+rVV10 without spin–orbit coupling or phonons, as the bare bands' conductivity masses, averaged over each edge's carriers at 300 K", "program": "The DFT code and BoltzTraP2 26.3.1", "known_error": "We have no test on magnets, whose masses depend strongly on the functional."}, "notes": ["The layers lie in the ab plane.", "A carrier's mass is the harmonic mean over directions.", "The distance to the next band is the least at one k-point, among the states within 0.1 eV of the edge.", "The moments are held in their order, which a real crystal may have lost at 300 K. Another order, even of nearly the same energy, can halve or double a heavy mass.", "The remaining notes are on the crystal's structure and ground state.", "Without a U, the gap in r²SCAN+rVV10 of a compound with moments on an open d shell can be several times too narrow.", "r²SCAN+rVV10 can choose the wrong magnetic order, or give one to a crystal that really has none."], "caution": "Some of these results are doubtful; see the notes after them.", "values": {"electron_mass_mₑ": 2.5, "electron_masses_by_direction_mₑ": {"along b": 1.2, "at 4° from a": 2.9, "at 4° from the normal to the ab plane": 21}, "electron_mass_within_layers_mₑ": 1.7, "electron_density_of_states_mass_mₑ": 3.2, "effective_density_of_conduction_states_at_300_K_per_cm3": 1.5e+20, "distance_to_the_next_conduction_band_of_its_spin_eV": 0.0, "hole_mass_mₑ": 1.7, "hole_masses_by_direction_mₑ": {"at 7° from the normal to the bc plane": 1.1, "along b": 1.5, "at 7° from c": 4.8}, "hole_mass_within_layers_mₑ": 1.3, "hole_density_of_states_mass_mₑ": 1.9, "effective_density_of_valence_states_at_300_K_per_cm3": 6.4e+19, "distance_to_the_next_valence_band_of_its_spin_eV": 0.2}, "structure": {"cell": {"a": 6.265, "b": 3.747, "c": 9.885, "beta": 96.38}, "sites": [["Ga", "2e", 0.0127, 0.25, 0.2729], ["V", "2e", 0.4714, 0.25, 0.863], ["Se", "2e", 0.1694, 0.25, 0.6437], ["Se", "2e", 0.3857, 0.25, 0.2811], ["Se", "2e", 0.7633, 0.25, 0.0454]], "relaxed_in": "r²SCAN+rVV10", "starting_structure": "a calculated one from the Alexandria database"}, "ground_state": {"method": "r²SCAN+rVV10", "program": "dft", "energy_above_hull_meV_per_atom": 74, "magnetic_order": "antiferromagnetic"}, "notes_on_the_results": {"notes": ["The gap of these bands, 0.55 eV, is well under HSE06's, 1.38, but HSE06 can overstate the gaps of such compounds, so either may be the nearer.", "The real crystal may be a metal, without these band edges.", "The magnetic cell is twice as large as the crystal's primitive cell. That folds the bands, so the next band can be the same one, brought from another wavevector.", "The remaining notes are on the crystal's structure and ground state.", "Another structure of this formula, one built by analogy with a form of GaCrSe₃, in space group Pnma, lies 42 meV per atom below the crystal."]}, "run_times": {"this_property": ["r²SCAN+rVV10 single point with band energies, 6 runs (20 atoms, 96 k-points, spin-polarised): from 21 s (bands at 1 k-point) to 7.9 min (bands at 320 k-points) on 16 vCPUs, summing to 16 min.", "BoltzTraP2, band interpolation and Boltzmann transport (20 atoms, 14 bands, 527 irreducible k-points): 6 s on 4 vCPUs (Intel Xeon).", "Together these used 4.3 vCPU-hours."]}}